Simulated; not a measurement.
{"formula": "Fe8Co2Rh", "space_group": "C2/m", "property": "magnetic ground state among collinear orders", "method": {"name": "r²SCAN", "program": "dft", "known_error": "On metals of V to Ni other than oxides and halides in our tests, it told rightly whether a magnet has a net moment or is an antiferromagnet in 82 of 96, made strong magnets' net moments 14% too large on average, and gave moments to 13 of 22 that have no magnetic order. Its competing phases and elements may have used any of our builds. Put on one zero, their energies agreed within 0.13 meV per atom in nine of ten, but about one magnetic run in fifty ended in another state."}, "notes": ["The moments are spins alone, and a site's is that within a sphere whose radius is about 0.4 of its atom's shortest bond.", "A label such as Fe1 counts that element's sites, in the structure's order.", "Moments that are too large can reverse the polarisation's sign, as they do in iron.", "r²SCAN puts the magnetic metals Cr, Fe and Co too low in energy beside many of their compounds, so one that has been made can seem unstable, most of all where that element is among its competing phases.", "In our tests r²SCAN made most magnetic metals' net moments too large, a few by over half. A weak moment can be several times too large, and even a large one may not be real."], "caution": "Some of these results are doubtful; see the notes after them.", "structure": {"cell": {"a": 14.678, "b": 2.871, "c": 6.438, "beta": 105.36}, "sites": [["Fe", "4i", 0.0937, 0, 0.4561], ["Fe", "4i", 0.1834, 0, 0.903], ["Fe", "4i", 0.3586, 0, 0.8143], ["Fe", "4i", 0.4537, 0, 0.28], ["Co", "4i", 0.2726, 0, 0.3657], ["Rh", "2a", 0, 0, 0]], "relaxed_in": "r²SCAN", "starting_structure": "a calculated one from the Alexandria database"}, "values": {"magnetic_order": "ferromagnetic", "kind_of_order_is_decided_in_this_method": true, "net_moment_μB_per_formula_unit": 26.7, "magnetisation_T": 2.38, "site_moments_μB": {"Fe1": 2.83, "Fe2": 2.85, "Fe3": 2.98, "Fe4": 2.94, "Co": 1.99, "Rh": 0.93}, "spin_polarisation_at_fermi_level_percent": -29, "list_of_orders": [{"order": "parallel spins", "energy_meV_per_magnetic_atom": 0}, {"order": "spins opposed in none of the Co–Fe3 pairs at 2.44 Å, none of the Fe1–Fe4 pairs at 2.46 Å, none of the Co–Co pairs at 2.47 Å, none of the Fe2–Fe2 pairs at 2.48 Å and all of the Fe1–Fe4 pairs at 2.52 Å", "energy_meV_per_magnetic_atom": 109}, {"order": "spins opposed in none of the Co–Fe3 pairs at 2.44 Å, none of the Fe1–Fe4 pairs at 2.46 Å, none of the Co–Co pairs at 2.47 Å, all of the Fe2–Fe2 pairs at 2.48 Å and none of the Fe1–Fe4 pairs at 2.52 Å", "energy_meV_per_magnetic_atom": 149}, {"order": "spins opposed in all of the Co–Fe3 pairs at 2.44 Å, none of the Fe1–Fe4 pairs at 2.46 Å, all of the Co–Co pairs at 2.47 Å, all of the Fe2–Fe2 pairs at 2.48 Å and none of the Fe1–Fe4 pairs at 2.52 Å", "energy_meV_per_magnetic_atom": 184}, {"order": "Co opposed to Fe (spins opposed in all of the Co–Fe3 pairs at 2.44 Å, none of the Fe1–Fe4 pairs at 2.46 Å, none of the Co–Co pairs at 2.47 Å, none of the Fe2–Fe2 pairs at 2.48 Å and none of the Fe1–Fe4 pairs at 2.52 Å) (1.2 μB on Co)", "energy_meV_per_magnetic_atom": 257}]}, "ground_state": {"method": "r²SCAN", "program": "dft", "energy_above_hull_meV_per_atom": 24}, "notes_on_the_results": {"notes": ["By their coarse meshes of k-points, the list's energies can be several meV off.", "The polarisation is averaged over about 0.1 eV, and is negative since it favours the minority spin.", "This is the lowest state found from 48 collinear starts. The list's distances and energies, per Fe or Co atom, are from rougher runs with fewer k-points, on the structure relaxed from parallel spins. With the two compared states relaxed and with the full k-points, the best other state lies 106 meV per Fe or Co atom higher. The list leaves out further states, from +150 up.", "The ground state leaves out spin–orbit coupling, which is strong on Rh, and can change or remove the moments, and with them the order and any gap."]}}